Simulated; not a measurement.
{"formula": "RhSb3", "space_group": "Im-3", "property": "relaxed structure and ground state", "method": {"name": "PBE", "program": "dft", "in_general": "The crystal is relaxed with density functional theory in a plane-wave PAW code, using PBE, a GGA functional, with spin. DFT starts from a learned potential's guess (PET-MAD or PET-OMat) where that lies near the starting structure, and from the starting structure too where the guess goes far. A few collinear magnetic orders are tried wherever a moment survives, and the relaxation keeps the starting symmetry unless such an order lowers it. All this is at 0 K, for perfectly ordered crystals, without zero-point energy, spin–orbit coupling, a Hubbard U or long-range dispersion forces."}, "values": {"volume_Å3_per_atom": 25.74, "density_g_per_cm3": 7.55, "formation_energy_eV_per_atom": -0.384, "band_gap_eV": 0.0, "magnetic_order": "none"}, "structure": {"cell": {"a": 9.374}, "sites": [["Rh", "8c", 0.25, 0.25, 0.25], ["Sb", "24g", 0, 0.1548, 0.3398]], "relaxed_in": "PBE", "starting_structure": "a measured one from the Crystallography Open Database", "before_relaxation": {"space_group": "Im-3", "cell": {"a": 9.232}, "sites": [["Rh", "8c", 0.25, 0.25, 0.25], ["Sb", "24g", 0, 0.1517, 0.342]]}}, "measured": ["Measured at an unlisted temperature: a = 9.232 Å (Acta Chemica Scandinavica A 28, 99, 1974; COD 9015265). The relaxed volume is 4.7% larger. In the measured cell, the relaxed fractional coordinates put every atom within 0.04 Å of its measured place."], "notes_on_the_results": {"notes": ["Relaxed RhSb₃: space group Im-3, 16 atoms in the primitive cell, 25.74 Å³ per atom, 7.55 g/cm³", "Neighbours: Rh has 6 Sb at 2.65 Å [octahedron, angles 85 to 95°]. Sb has 2 Rh at 2.65 Å and 2 Sb at 2.90 and 3.00 Å.", "Formation energy: −0.384 eV per atom, from fcc Rh (space group Fm-3m) and rhombohedral Sb (space group R-3m).", "Magnetism: no moments survive from a start with parallel spins.", "Band gap (PBE): none, or under 0.05 eV, as the valence and conduction bands touch or nearly do. The density of states at the Fermi level, averaged over about 0.1 eV, is under 0.02 per eV per atom."]}, "run_times": {"this_calculation": ["PBE single point, 4 runs (16 atoms): from 5 s (5×5×5 k-mesh, light settings) to 27 s (3×3×3 k-mesh, spin-polarised) on 4 vCPUs, summing to 70 s.", "PBE relaxation (16 atoms, 5×5×5 k-mesh, 6 steps): 16 s on 16 vCPUs (AMD EPYC).", "PBE single point with band energies, 2 runs (16 atoms, 5×5×5 k-mesh): 8 s (bands at 2 k-points) and 22 s (bands at 35 k-points) on 4 vCPUs (AMD EPYC).", "PBE single point with band energies (16 atoms, 5×5×5 k-mesh, bands at 133 k-points): 31 s on 16 vCPUs (Intel Xeon).", "Together these used 19 vCPU-minutes."]}}